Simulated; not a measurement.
{"formula": "FrCeCuS3", "space_group": "Cmcm", "property": "band gap", "method": {"name": "HSE06, without phonons or spin–orbit coupling, but for the values that name the coupling", "program": "dft", "known_error": "In our three tests on gaps that end in an empty f level, HSE06 without spin–orbit coupling lay 0 to 1.1 eV above the measured optical gap."}, "notes": ["The change that spin–orbit coupling makes to the gap is from HSE06 made self-consistent with it.", "Coordinates of k are in the reciprocal axes of the conventional cell.", "The remaining notes are on the crystal's structure and ground state.", "Nearly all the compounds of Fr from which the hull is built are copies of like elements' compounds, so a missing competing phase is likelier than usual.", "r²SCAN leaves the 4f electron of trivalent Ce at the Fermi level, which can make an insulator a metal. A partly filled 4f shell has several states in r²SCAN, and a calculation can end in one that is up to 0.1 eV per atom above the lowest."], "caution": "The crystal's structure or ground state is in some doubt; see the notes after the results.", "structure": {"cell": {"a": 4.033, "b": 15.43, "c": 10.421}, "sites": [["Fr", "4c", 0, 0.2608, 0.25], ["Ce", "4a", 0, 0, 0], ["Cu", "4c", 0, 0.5348, 0.25], ["S", "4c", 0, 0.9506, 0.25], ["S", "8f", 0, 0.3878, 0.562]], "relaxed_in": "r²SCAN+rVV10", "starting_structure": "a guess, made by putting other elements into another crystal's structure, with its cell estimated from like compounds, by learned potentials and a fit to DFT's volumes"}, "values": {"band_gap_eV": 1.79, "gap_type": "indirect", "valence_top_at": "zone-boundary point k = (0, 1, 0)", "conduction_bottom_at": "zone-boundary point k = (0.5, 0.5, 0)", "least_direct_gap_eV": 1.91, "least_direct_gap_at": "zone-boundary point k = (0, 1, 0)", "band_gap_with_spin_orbit_eV": 1.67, "least_direct_gap_with_spin_orbit_eV": 1.77}, "ground_state": {"method": "r²SCAN+rVV10", "program": "dft", "energy_above_hull_meV_per_atom": 0, "band_gap_eV": 0.84, "band_gap_with_spin_orbit_eV": 0.74, "magnetic_order": "none"}, "notes_on_the_results": {"notes": ["The remaining notes are on the crystal's structure and ground state.", "Its Ce comes out tetravalent, with no moment, which is doubtful in a compound without N, O, F or Cl: in our tests Ce was trivalent in all 30 such compounds that had a gap and a measured structure, though most of their formulas ask for that. So the real crystal, if it exists, may have moments on Ce, and then a narrower gap or none, whatever the method's usual error."]}, "run_times": {"this_property": ["HSE06 single point with band energies (12 atoms, 81 k-points, bands at 7 k-points): 8.8 min on 32 vCPUs (Intel Xeon).", "HSE06 single point with band energies (12 atoms, 20 k-points, bands at 1 k-point): 1.8 min on 16 vCPUs (Intel Xeon).", "HSE06+SOC single point with band energies (12 atoms, 20 k-points, bands at 1 k-point): 9.5 min on 32 vCPUs (Intel Xeon).", "Together these used 10 vCPU-hours."]}}